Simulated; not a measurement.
{"material": "amorphous Si oxynitride with 11% N", "nominal_atomic_percent": {"N": 7.2, "O": 58.27, "Si": 34.53}, "how_its_cells_were_made": "The learned potential PET-MAD-S 1.6 cooled 6 melts of about 100 atoms (starting temperature 4200 to 4500 K) at 93 to 99 K/ps, with its pressure corrected to DFT's, to 45% of their starting temperature, and then to 300 K in a few ps. VASP, in r²SCAN+rVV10 without spin, then relaxed each glass's atoms and volume at 0 K. Springs kept the hot anions from pairing. So fast a quench leaves more disorder than a real glass has, and the composition may really crystallise or unmix.", "cell": "Number 1 of 6. One cell's values scatter about the glass's.", "atoms_in_the_cell": {"N": 8, "O": 60, "Si": 36}, "structure": {"method": "A learned potential's quench, last relaxed in r²SCAN+rVV10 by our DFT code.", "cubic_cell_side_angstrom": 11.179, "positions_angstrom": {"N": [[5.43, 10.74, 6.62], [4.8, 8.04, 7.04], [7.92, 4.98, 8.87], [0.8, 10.46, 3.24], [4.84, 8.84, 0.94], [3.91, 9.66, 9.25], [9.42, 1.05, 10.57], [6.2, 6.61, 1.91]], "O": [[2.67, 6.63, 2.68], [3.32, 4.07, 5.96], [10.1, 9.66, 10.48], [8.53, 7.1, 7.35], [5.1, 1.33, 4.43], [1.03, 2.95, 6.33], [0.69, 7.73, 9.69], [2.67, 0.93, 9.42], [9.4, 7.28, 9.77], [2.55, 8.55, 4.5], [0.98, 10.48, 8.57], [6.68, 7.07, 5.43], [9.89, 2.27, 5.36], [10.97, 2.6, 1.07], [0.78, 9.85, 5.88], [6.08, 4.83, 10.93], [4.5, 2.57, 10.26], [8.52, 3.14, 1.21], [1.93, 6.04, 0.22], [9.84, 3.64, 10.1], [0.39, 7.56, 3.68], [0.1, 7.74, 1.07], [9.62, 8.83, 2.83], [4.28, 6.26, 5.13], [0.77, 11.08, 0.5], [1.65, 4.23, 2.07], [6.81, 1.39, 10.52], [10.58, 4.75, 5.01], [2.45, 8.6, 0.08], [7.33, 1.88, 3.19], [4.13, 7.18, 9.76], [6.81, 7.05, 9.49], [9.84, 6.07, 2.61], [10.03, 3.93, 7.46], [7.82, 0.73, 6.02], [8.22, 2.3, 8.51], [5.22, 5.39, 8.35], [9.06, 6.89, 4.89], [5.72, 10.85, 2.52], [5.13, 8.37, 3.83], [3.04, 10.37, 7.17], [4.69, 0.11, 0.04], [5.26, 1.95, 1.61], [3.08, 10.57, 1.96], [7.82, 9.29, 6.23], [4.08, 4.91, 1.31], [1.76, 6.06, 5.15], [9.58, 11.0, 4.37], [10.35, 8.94, 7.89], [8.42, 4.29, 3.75], [2.94, 6.22, 7.49], [9.75, 11.06, 1.72], [7.59, 10.95, 8.47], [2.66, 3.29, 8.41], [1.91, 1.63, 2.13], [2.02, 2.98, 10.96], [3.49, 1.64, 6.54], [3.06, 11.01, 4.74], [6.34, 4.06, 2.26], [10.23, 0.23, 6.95]], "Si": [[1.89, 7.17, 4.0], [5.69, 5.18, 1.31], [5.85, 1.25, 2.99], [8.08, 7.67, 5.94], [2.58, 2.94, 6.82], [10.32, 10.99, 0.19], [9.44, 5.5, 4.1], [9.01, 3.71, 8.7], [1.36, 2.86, 1.25], [9.64, 2.63, 0.16], [5.18, 7.57, 5.32], [10.7, 3.5, 6.05], [10.44, 8.46, 9.45], [1.61, 0.04, 1.92], [2.58, 10.68, 8.73], [3.93, 8.57, 10.59], [5.36, 1.58, 0.02], [4.46, 9.62, 7.55], [1.28, 7.49, 11.17], [1.79, 10.01, 4.62], [6.39, 5.43, 9.49], [7.73, 3.36, 2.61], [4.58, 10.46, 1.41], [10.24, 10.33, 3.08], [7.17, 10.69, 6.85], [5.34, 7.88, 2.28], [4.26, 0.55, 5.6], [2.6, 5.43, 1.57], [2.96, 2.47, 9.76], [8.02, 1.02, 9.48], [10.52, 7.53, 2.48], [4.3, 6.74, 8.19], [9.39, 0.78, 5.65], [8.26, 6.66, 8.84], [3.06, 5.63, 5.98], [0.03, 10.17, 7.28]]}}, "density": {"method": "The volume that VASP's r²SCAN+rVV10 gave after the learned potential's quench.", "known_error": "It was 4% from the measured density (root mean square) in 45 oxide glasses and dense films.", "g_per_cm3": 2.48}, "thermal_conductivity": {"method": "Calculated by the harmonic theory of Allen and Feldman, in r²SCAN+rVV10 without spin, by our plane-wave PAW DFT code. That relaxed the cell's atoms again at its volume, to 0.003 eV/Å, and found its force constants by perturbation theory, at 500 eV and Γ. They were interpolated to 4×4×4 wavevectors, with the long-ranged forces of the Born charges. A mode's diffusivity sums its couplings to the others by the heat flux, and we gave that sum's delta function a Gaussian's standard deviation of 1.5 meV, which is four spacings of the lower half of the modes. The modes have Bose–Einstein statistics, and the structure is frozen at every temperature. Anharmonicity, the long free paths of sound waves, any electrons' heat and a film's interfaces are left out.", "known_error": "It usually reads low, and it failed its check on films. For about 55 bulk oxide glasses at room temperature, it gave a median 0.8 of the measured value, and 0.65 to 1.1 for eight in ten. About a quarter of those were measured as diffusivities, which we multiplied by our own heat capacities. For 19 oxide and nitride films the median was 0.8 too, but that range was 0.5 to 1.6, and it predicted the changes between one laboratory's films no better than assuming none. In–Zn and In–Ga–Zn oxides read 0.45 to 0.75, and no oxide of Hf or Zr could be checked. Other temperatures are nearly unchecked, and the cold values can be much lower still, as Si₃N₄'s was at 100 K.", "at_300_k_w_per_m_k": 1.08, "along_x_y_and_z_at_300_k_w_per_m_k": [0.994, 1.08, 1.17], "by_temperature_w_per_m_k": {"100 K": 0.506, "150 K": 0.728, "200 K": 0.884, "250 K": 0.997, "300 K": 1.08, "400 K": 1.2, "500 K": 1.27, "600 K": 1.31}}, "dielectric_response": {"method": "Perturbation theory in r²SCAN+rVV10 by our DFT code, on a shifted 2×2×2 mesh, with the ions' part from the harmonic modes at Γ. One soft mode can dominate that part in a cell.", "known_error": "These weren't themselves checked against measurements. In 356 oxide cells both constants were a median 2% above those of a method in VASP, whose static constant erred by about 25% against measured oxides. That one was 1.6 to 1.8 times too high for five of nine films with much La or Zr, and only 0.4 to 0.6 of the four highest measured constants, those of Nb₂O₅, SrTa₂O₆, LaLuO₃ and a bismuth borate.", "electronic_dielectric_constant": 2.45, "static_dielectric_constant": 4.63, "mean_born_charges_e": {"N": -1.94, "O": -1.69, "Si": 3.24}}, "run_times": ["r²SCAN+rVV10 relaxation, perturbation theory with a field and Allen–Feldman sums in our DFT code (104 atoms): 407 s on 16 vCPUs (AMD EPYC)."]}